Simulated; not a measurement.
{"defect": "interstitial Zn", "place": "0.4 Å into the amorphous InGa₃Zn₂O₈ from interface 1, amorphous InGa₃Zn₂O₈ under amorphous HfO₂", "stack": "amorphous HfO₂ on amorphous InGa₃Zn₂O₈", "series": ["interstitial Zn in a stack of amorphous HfO₂ on amorphous InGa₃Zn₂O₈, by its depth at interface 1, amorphous InGa₃Zn₂O₈ under amorphous HfO₂"], "model": "The clean cell has 260 atoms and is 11.0 × 11.0 Å in the plane. It repeats 14 Å of amorphous InGa₃Zn₂O₈ and 12 Å of amorphous HfO₂, with no vacuum. The periodic stack has 14 Å of amorphous InGa₃Zn₂O₈ and 12 Å of amorphous HfO₂, with two abrupt interfaces and no hydrogen. Both glasses were melted and quenched together, with walls to keep their cations from mixing, on the learned potential NEP89, and then annealed on the learned potential PET-MAD, while a restraint kept the layers from polarising along the normal. This one was chosen from 8 that r²SCAN relaxed, by their energies, gaps, built-in fields and odd coordinations. It was quenched as InGaZnO₄, and Ga then replaced half of the In, evenly in depth and on the sites with fewer neighbours. r²SCAN aged it by keeping whichever of 601 local disturbances lowered it, and relaxed its atoms and its period at a fixed area. The glass rearranged on that replacement, with atoms moving by up to 2.3 Å, so a site may have other neighbours than in the InGaZnO₄ stack. It is one model of many possible local structures.", "method": "Plane-wave PAW DFT in our DFT code, with waves that fade out about a cutoff of 510 eV and end at 561, the one k-point (¼, ¼, ¼) and 0.01 eV of Gaussian smearing. The meta-GGA r²SCAN and the screened hybrid HSE06 each relaxed all the atoms, at a fixed lattice. The learned potential PET-MAD, which knows no charge, relaxed 84 starts near this site and proposed 32 forms. Rough neutral single points, and then the relaxed states' orbitals, suggested which charges could be stable with the Fermi level between about 0.0 and 4.5 eV on HSE06's scale below. No charge past ±4 was tried, nor past ±2 in a cell that differs from the clean one only by an O atom or an added H. r²SCAN relaxed the likeliest forms, and some that were built by rule, with the charge +2, +1 or 0. In each charge that it held, it also relaxed any new form among the lowest two that another learned potential found from those forms and 32 or more distortions. That search had two rounds, whose starts and forms are counted together, repeats included. The second had more and other distortions, and handed up to twice as many forms to r²SCAN. HSE06 relaxed the lowest of them and further starts, with the charge +2 or +1. Each charge's lowest state was then solved again, in every functional, with a free spin and a search for lower electronic states. A charge counts only if it stays at the defect. Its periodic images are removed by this study's own solution of Komsa and Pasquarello's model, with a Gaussian charge and a fitted dipole between layers of calculated permittivity, lined up at the far atoms. As a check, HSE06 relaxed each state again in a cell of twice the area, without that search. A layer's band edges are calculated apart, in the same functional on a k-mesh, and lined up by the potential at its inner atoms. They are the bulk material's, and lack a thin layer's confinement, though a monolayer's are those of the lone sheet. A crystal's have r²SCAN's shift from spin–orbit coupling, which nothing else has, and a glass's lie in the tails of its bands. No energy has vibrations or temperature.", "known_errors": "Against 10 measured levels of dangling bonds at Si and SiC under SiO₂, HSE06 was 0.58 eV off on average (28% of the gap). That failed our check, as it did no better between like cases than predicting no change. On Si its +1/0 levels were on average 0.31 eV too low (28%), and its 0/−1 levels 0.13 eV too high (12%). On SiC those of a C adatom over a second-layer C, which may not be the measured centre, were 2.01 eV too high (62%). Against 46 measured levels of main-group defects in bulk crystals, placed in the middle of such stacks' channels, HSE06 gave a value for 43, and was 0.13 eV off on average (7% of the gap). That missed our marks, but beat predicting no change between like cases. Against 24 measured levels of transition metals placed likewise, HSE06 was 0.18 eV off on average (13% of the gap). That passed our check. Against 9 measured levels in insulators, which are less surely assigned, HSE06 gave a value for 7, and was 0.54 eV off on average (8% of the insulator's calculated gap), mostly too low. That missed our marks, but beat predicting no change between like cases. Against 36 measured valence offsets at insulators, HSE06 was 0.73 eV off on average (36% of their size), mostly too low. That missed our marks, but beat predicting no change between like cases. HSE06's isotropic hyperfine couplings were a median of 22% from 9 measured ones. That missed our marks, but beat predicting no change between like cases. A 4×4 k-mesh moved r²SCAN's formation energies of seven defects by up to 0.03 eV (about 1%) in a stack on Si that is 12 Å wide, and a Si vacancy's by 0.18 eV (about 5%) in one of 11 Å. The search for forms had one round unless the method says two, and it can miss a lower one, above all in a glass. After one round, a harder search put some charge over 0.1 eV lower in r²SCAN in 18 of 70 random defects, by 0.55 eV on average (19% of those formation energies) and up to 1.3. After two, a third round did so in 8 of 50 others, by 0.47 eV on average (23% of those formation energies) and up to 1.0. A state with fewer than two unpaired electrons had our DFT code's light search for lower electronic states, and its standard one lowered none of 180 such states. In 139 defects, VASP's r²SCAN levels on the same structures differed by 0.02 eV on average (0.8% of the first layer's HSE06 gap).", "notes": ["None of the other charges that were tried gave HSE06 a deep level in that range. This cell can't show a shallow level.", "In HSE06 the valence band of amorphous HfO₂ reaches into the gap of amorphous InGa₃Zn₂O₈, to 0.55 eV, so a level or a Fermi level under that lies in that band."], "conventions": "Edges, levels and orbitals count from each functional's own valence edge of amorphous InGa₃Zn₂O₈, where that layer comes nearest to the defect. A formation energy has the Fermi level there, and exchanges atoms with hcp Zn. A solid element has its r²SCAN structure, a dense k-mesh, and no spin unless it's Cr, Mn, Fe, Co or Ni. A hybrid's energy for a metal is a doubtful zero, as the program often warned there of an unstable state, and its search lowered Co and Ni by 0.1 to 0.3 eV an atom. Atoms keep their numbers in the clean stack. The near atoms' places count from the defect's centre, with z across the layers. Each is at its periodic image nearest that, so a bond may cross the cell's edge. An IAO charge is an atom's charge in our DFT code's intrinsic atomic orbitals.", "band_edges_eV": {"HSE06": {"amorphous InGa₃Zn₂O₈": {"valence": 0.0, "conduction": 2.86}, "amorphous HfO₂": {"valence": 0.55, "conduction": 6.1}}, "HISS": {"amorphous InGa₃Zn₂O₈": {"valence": 0.0, "conduction": 3.81}, "amorphous HfO₂": {"valence": 0.58, "conduction": 6.94}}, "TASK": {"amorphous InGa₃Zn₂O₈": {"valence": 0.0, "conduction": 2.71}, "amorphous HfO₂": {"valence": 0.41, "conduction": 5.73}}, "r²SCAN": {"amorphous InGa₃Zn₂O₈": {"valence": 0.0, "conduction": 1.71}, "amorphous HfO₂": {"valence": 0.44, "conduction": 4.88}}}, "lowest held charges as the Fermi level rises through the gap of amorphous InGa₃Zn₂O₈": {"HSE06": ["+2"], "HISS": ["+2"], "TASK": ["+2"], "r²SCAN": ["+2"]}, "charge_states": [{"charge": "+2", "formation_energy_eV": {"HSE06": -6.81, "HISS": -8.03, "r²SCAN": -5.22}, "in_HSE06": {"net_spin_moment_mu_B": 0, "atoms": [{"atom": "Zn261", "bonds_angstrom": {"O113": 2.035, "O257": 2.073, "O85": 2.074, "O227": 2.179, "O117": 2.263}, "iao_charge": 1.5}, {"atom": "In23", "bonds_angstrom": {"O259": 2.089, "O196": 2.22, "O113": 2.241, "O91": 2.245, "O90": 2.286, "O212": 2.357}, "iao_charge": 1.19, "iao_charge_in_the_clean_stack": 1.18}, {"atom": "O114", "bonds_angstrom": {"Ga33": 1.906, "Zn51": 2.023, "Hf161": 2.104}, "bond_angles_degrees": [92.4, 108.9, 126.3], "iao_charge": -0.92, "iao_charge_in_the_clean_stack": -0.94}, {"atom": "Zn60", "bonds_angstrom": {"O72": 1.953, "O82": 1.978, "O259": 1.997, "O213": 2.159}, "bond_angles_degrees": [79.2, 90.9, 102.3, 105.4, 110.2, 157.9], "iao_charge": 1.51, "iao_charge_in_the_clean_stack": 1.51}, {"atom": "O109", "bonds_angstrom": {"Hf171": 2.063, "Hf170": 2.112, "Hf147": 2.192}, "bond_angles_degrees": [100.6, 121.1, 127.6], "iao_charge": -0.83, "iao_charge_in_the_clean_stack": -0.94}, {"atom": "O64", "bonds_angstrom": {"Hf146": 2.073, "Hf173": 2.199, "Hf159": 2.201}, "bond_angles_degrees": [98.2, 100.7, 146.0], "iao_charge": -0.81, "iao_charge_in_the_clean_stack": -0.82}, {"atom": "Hf180", "bonds_angstrom": {"O199": 2.081, "O139": 2.087, "O87": 2.088, "O239": 2.108, "O246": 2.163, "O92": 2.185}, "iao_charge": 1.6, "iao_charge_in_the_clean_stack": 1.6}, {"atom": "O89", "bonds_angstrom": {"Hf172": 1.939, "Hf147": 1.979}, "bond_angles_degrees": [126.2], "iao_charge": -0.75, "iao_charge_in_the_clean_stack": -0.81}], "new_bonds_angstrom": {"Zn60–O213": 2.16, "O64–Hf173": 2.2, "O85–Zn261": 2.07, "O113–Zn261": 2.03, "O117–Zn261": 2.26, "Hf178–O242": 2.09, "O227–Zn261": 2.18, "O257–Zn261": 2.07}, "broken_bonds_angstrom": {"In23–O114": 2.56, "Zn60–O109": 2.6, "O64–Hf180": 2.88, "O89–Hf173": 3.04, "Hf172–O242": 3.31}, "largest_move_of_a_host_atom_angstrom": {"within 5 Å": 1.1, "beyond": 0.65}, "included_correction_for_periodic_images_eV": 0.15, "near_atoms_angstrom": {"Zn261": [0.0, 0.0, 0.0], "O113": [1.59, -1.23, 0.3], "O257": [-1.45, -1.44, -0.34], "O85": [-0.15, 2.06, 0.13], "O227": [0.35, 0.81, -1.99], "O117": [-0.44, -0.7, 2.11], "Zn57": [1.49, 1.89, 1.55], "Zn51": [-0.73, -2.38, -1.84], "O191": [-2.7, 0.93, -1.37], "Zn41": [-2.13, 2.36, -0.07], "Ga21": [0.23, 2.86, -1.54], "Ga12": [1.83, 0.0, -2.7], "Ga11": [-3.12, -0.66, -0.67], "O237": [2.81, 1.68, 0.15], "Hf174": [-2.05, -1.82, 1.85], "Hf178": [1.42, -1.74, 2.47], "O193": [2.38, 0.09, 2.34], "O196": [1.16, -1.73, -2.84], "O212": [3.25, -0.38, -1.63], "In23": [2.47, -2.57, -1.26], "O114": [0.26, -3.75, -0.72], "Hf146": [-1.59, 3.03, 3.16], "O91": [4.22, -2.09, 0.05], "O213": [0.23, 4.72, -1.01], "Hf161": [-0.54, -4.88, 0.86], "Zn60": [2.17, 4.76, -0.06], "O82": [3.3, 3.85, -1.4], "O72": [1.0, 4.95, 1.49], "O259": [2.96, -4.47, -0.55], "Ga33": [0.54, -4.89, -2.22], "O90": [4.36, -2.64, -2.54], "Hf170": [1.93, -4.87, 2.84], "Hf147": [4.48, -3.89, 0.97], "O239": [-0.38, 3.91, 4.74], "O139": [-1.68, -4.56, 4.43], "O89": [-5.31, -3.16, 2.36], "O64": [-3.0, 4.07, 4.28], "Hf173": [-3.08, -5.11, 3.05], "Hf171": [4.73, 3.82, 2.9], "O109": [3.68, 5.33, 1.97], "Hf159": [-4.14, 2.4, 5.16], "Hf172": [5.19, -2.62, 4.15], "O92": [-0.73, -3.6, 6.59], "Hf180": [-1.15, 5.31, 6.11], "O87": [0.77, 5.1, 6.9], "O246": [-3.01, -4.79, 6.75], "O199": [-1.49, 4.06, 7.74]}}, "change of HSE06's formation energy in a cell of twice the area, eV": -0.13, "higher_forms_without_the_electronic_search": {"r²SCAN": [{"eV_higher": 0.55, "net_spin_moment_mu_B": 0, "new_bonds_angstrom": {"Zn51–O104": 1.98, "Zn60–O213": 2.22, "O64–Hf173": 2.21, "O113–Zn261": 1.85, "O114–Zn261": 2.12, "O117–Zn261": 2.1, "Hf178–O242": 2.1, "O257–Zn261": 1.89}, "broken_bonds_angstrom": {"Ga2–O91": 2.58, "In23–O114": 3.07, "Zn51–O196": 3.64, "Zn60–O109": 2.33, "O89–Hf173": 3.04, "O117–Hf164": 3.18, "Hf172–O242": 3.15}}]}}], "charges_tried_and_not_held": {"HSE06": {"+1": "an electron lay in the stack's own empty states, wholly or in part"}, "r²SCAN": {"+1": "an electron lay in the stack's own empty states, wholly or in part", "0": "an electron lay in the stack's own empty states, wholly or in part"}}, "agreement_of_the_functionals": {"formation_energies_of_one_sign": "1 of 1"}, "run_times": ["r²SCAN relaxation in our DFT code (260 atoms): 227 s on 16 vCPUs (AMD EPYC).", "search of the defect's forms with the learned potential PET-MAD, 2 runs (261 atoms): 383 to 487 s each on 16 vCPUs (AMD EPYC).", "r²SCAN single point with a search for lower states in our DFT code (260 atoms): 201 s on 32 vCPUs (AMD EPYC).", "r²SCAN rough single points on the proposed forms in our DFT code, 4 runs (261 atoms): 204 to 234 s each on 16 vCPUs (Intel Xeon 6975P-C).", "r²SCAN relaxation in our DFT code, 10 runs (260 to 261 atoms): 16 to 27 s each on one H100.", "relaxations with a learned potential, and not DFT, 2 runs (261 atoms): 11 to 17 s each on one shared H100.", "r²SCAN single point with a search for lower states in our DFT code (261 atoms): 24 s on one H100.", "HSE06 relaxation in our DFT code (260 atoms): 405 s on 32 vCPUs (AMD EPYC).", "HSE06 single point with a search for lower states in our DFT code (260 atoms): 1,134 s on 32 vCPUs (AMD EPYC).", "HSE06 relaxation in our DFT code, 3 runs (261 to 521 atoms): 26 to 88 s each on one H100.", "HSE06 single point with a search for lower states in our DFT code (261 atoms): 64 s on one H100.", "HISS single point with a search for lower states in our DFT code (261 atoms): 83 s on one H100.", "HISS single point with a search for lower states in our DFT code (260 atoms): 1,857 s on 32 vCPUs (Intel Xeon).", "TASK single point with a search for lower states in our DFT code (261 atoms): 22 s on one H100.", "TASK single point with a search for lower states in our DFT code (260 atoms): 219 s on 32 vCPUs (AMD EPYC).", "HSE06 relaxation in our DFT code (520 atoms): 54 s on one H200."]}